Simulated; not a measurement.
{"formula": "Rh2CrAl", "space_group": "Fm-3m", "property": "altermagnetism and spin splitting", "method": {"name": "r²SCAN", "program": "dft", "known_error": "Its classing of a given order agreed with a second analysis for all 137 antiferromagnets in our tests, so it is as sure as the calculated order and structure."}, "notes": ["In the calculated order, spins are opposed in half of the Cr–Cr pairs at 4.25 Å and in all at 6.01 Å. The real crystal's pattern can be another.", "The remaining notes are on the crystal's structure and ground state.", "r²SCAN puts the magnetic metals Cr, Fe and Co too low in energy beside many of their compounds, so one that has been made can seem unstable, most of all where that element is among its competing phases.", "r²SCAN can give a metal moments that are too large, or that the real one lacks, and can choose the wrong order."], "caution": "The crystal's structure or ground state is in some doubt; see the notes after the results.", "structure": {"cell": {"a": 6.008}, "sites": [["Rh", "8c", 0.25, 0.25, 0.25], ["Cr", "4a", 0, 0, 0], ["Al", "4b", 0.5, 0.5, 0.5]], "relaxed_in": "r²SCAN", "starting_structure": "a calculated one from the Alexandria database"}, "values": {"is_altermagnet": false, "largest_spin_moment_within_a_sphere_μB": 2.91}, "ground_state": {"method": "r²SCAN", "program": "dft", "energy_above_hull_meV_per_atom": 17, "magnetic_order": "antiferromagnetic"}, "notes_on_the_results": {"notes": ["It isn't an altermagnet, since a translation takes one spin's atoms to the other's, which makes the two spins' bands the same at every k-point. None of the orders that were searched is one.", "The remaining notes are on the crystal's structure and ground state.", "In its magnetic order, a distortion strains the crystal by up to 0.2%, which is averaged out in the structure that is given."]}}